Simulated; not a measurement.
{"formula": "Sc3AuN", "space_group": "Pm-3m", "property": "electric field gradients and quadrupole couplings", "method": {"name": "r²SCAN", "program": "dft", "known_error": "In our tests on 74 crystals, none a known magnet or with a U, 83 quadrupole couplings lay typically 10% from the measured ones, but small ones can be far off, and in four salts with nearly degenerate d orbitals Fe's Mössbauer splittings were mostly 1.6 to 3 times too large."}, "notes": ["The gradients are for atoms at rest. Vzz is the tensor's principal value of largest size. A coupling is the size of eQVzz/h, for the isotope's tabulated quadrupole moment Q (Stone, IAEA, INDC(NDS)-0833, 2021).", "Spin–orbit coupling is left out, which can move the gradients at and beside Au. In our tests it moved some heavy elements' by next to nothing, and Bi's in Bi₂Se₃ by over half.", "The gradients are those of the magnetic state, whose order, uneven filling of the orbitals or slight distortion can give a site a gradient or an asymmetry that the structure's symmetry forbids. Where it makes a site's atoms differ, the largest is given. An NQR line leaves out the hyperfine field of that order, which would split it."], "caution": "The crystal's structure or ground state is in some doubt; see the notes after the results.", "structure": {"cell": {"a": 4.383}, "sites": [["Sc", "3c", 0, 0.5, 0.5], ["Au", "1a", 0, 0, 0], ["N", "1b", 0.5, 0.5, 0.5]], "relaxed_in": "r²SCAN", "starting_structure": "a calculated one from the Open Quantum Materials Database"}, "values": {"sites": {"Sc": {"Vzz_1e21_V_per_m2": -6.88, "asymmetry": 0.0, "Vzz_axis": "along ⟨100⟩ (towards a neighbouring N)", "isotope": "45Sc", "quadrupole_coupling_size_MHz": 36.6, "highest_NQR_line_MHz": 7.84}, "Au": {"Vzz_1e21_V_per_m2": 0.0}, "N": {"Vzz_1e21_V_per_m2": 0.0}}}, "ground_state": {"method": "r²SCAN", "program": "dft", "energy_above_hull_meV_per_atom": 44, "magnetic_order": "ferromagnetic", "kind_of_order_is_decided_in_this_method": false}, "notes_on_the_results": {"notes": ["Among the atoms of Sc, Vzz lies along 3 different directions.", "The remaining notes are on the crystal's structure and ground state.", "The crystal lies 44 meV per atom above another structure of this formula, one from OQMD in space group Imma.", "The magnetic order is undecided, since the lowest states are too close to rank with confidence. DFT often gives a metal weak moments that the real one lacks, so this one's may not be real."]}, "run_times": {"this_property": ["r²SCAN single point with electric field gradients, 2 runs (5 atoms, spin-polarised): 49 s (2,916 k-points) and 75 s (4,394 k-points) on 4 vCPUs (Intel Xeon)."]}}